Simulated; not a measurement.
{"material": "amorphous SiO₂/largely crystalline HfO₂ with an oxide layer of 75% Pm and 25% Lu", "family": "dipole layers between amorphous silica and largely crystalline hafnia", "design": {"dopant": "Pm", "codopant": "Lu", "share": 25}, "added_cations_1e14_per_cm2": {"Lu": 1.81, "Pm": 5.44}, "method": "Learned potentials made this structure. NEP89 quenched the two films, and PET-MAD relaxed them, and then, with every mass set to 25 u, melted the middle of the stack at 5000 K, held it at 3200 K for 4.5 ps, cooled it to 1400 K in 9 ps and then to 100 K, and relaxed it. r²SCAN in our DFT code at 500 eV (PAW, Γ point, dipole correction) then relaxed it for up to 12 steps, towards 0.12 eV/Å. Atoms tagged 0 stayed where the potentials put them, and those tagged 2 moved as one body. The undoped stacks' and crystalline oxides' values were calculated beforehand in our DFT code, with the same PAW files. A threshold shift is the vacuum step of a blank, which is the same stack with a layer of HfO₂, less this stack's. The learned potential is poor for open 4f shells, so it melted La in place of Pm, and only the DFT relaxation tells the two apart. There Pm is trivalent, with its 4f electrons held in the core, so their levels are left out of the gap.", "check_against_measurements": "This method missed its check: for six elements, differences between mean shifts were 0.32 V off, where 0.25 was allowed and predicting no change gives 0.44. That supports a large change's direction, and not its size. The other quantities are unchecked. No measured shift was compared for Lu. No measured shift was compared for Pm.", "limits": "There is no silicon channel, gate metal or fixed charge, and the layer was put at the interface by hand. The potentials have no explicit long-range electrostatics. PET-MAD's energies favour large dipoles more than r²SCAN's do, so it probably exaggerates differences between layers. The slab's free faces can set its gap. The melt's height is fixed by an assumed volume for each oxide, which the added thickness mostly repeats.", "note": "This is one small glass. Its step scatters from glass to glass by 0.6 to 1.2 V, depending on the layer, so only the mean of many is a prediction. A state's shares are as our DFT code divides it among the atoms, and another division would give other shares.", "caution": "Some of these results are doubtful; see the notes after them.", "zero_of_the_shifts": "The blank only adds HfO₂ to HfO₂, which should shift nothing, yet its vacuum step lies 0.26 ± 0.05 V from that of the stack with no layer, for an unknown cause. So the zero of these shifts is unsure by about that much, and those from the blank were mostly more negative than the measured ones.", "threshold_shift_of_all_cells_V": {"mean": -0.465, "standard_error": 0.071, "cells": 128, "mean_from_the_stack_with_no_layer": -0.201}, "r2SCAN": {"vacuum_step_hafnia_less_silica_eV": -0.883, "slab_gap_eV": 3.733, "highest_filled_state_shares": {"O": 0.93, "Si": 0.01, "Hf": 0.03, "Pm": 0.02, "Lu": 0.01}, "lowest_empty_state_shares": {"O": 0.52, "Si": 0.06, "Hf": 0.16, "Pm": 0.26, "Lu": 0.01}, "threshold_shift_V": -0.757, "largest_force_left_eV_per_angstrom": 0.205, "dopants": {"Lu": {"effective_coordination_number": 4.74, "oxygen_bond_angstrom": 2.199, "share_of_its_oxygens_on_Si": 0.56, "share_of_its_oxygens_on_Hf": 0.44}, "Pm": {"effective_coordination_number": 5.23, "oxygen_bond_angstrom": 2.38, "share_of_its_oxygens_on_Si": 0.32, "share_of_its_oxygens_on_Hf": 0.68}}, "Si_O_Si_bridges": 42, "oxygens_on_one_Si": 12, "O_O_bonds": 0}, "HSE06_on_that_structure": {"vacuum_step_hafnia_less_silica_eV": -0.963, "slab_gap_eV": 4.746}, "structure_from_the_learned_potentials": {"cell_angstrom": [10.5, 10.5, 29.0], "elements": "O O Si O Si O Si O O O O Si O Si O O Si O O O O O O Si O O O O Si O O O Si Si Si O O Si O O Si O Si O O Si Si O O Si O Si Si O Si Si O O O O O O O O O O O Si O O Si Si O O Hf Hf O O O Hf Hf O O O O Hf Hf O Hf O Hf Hf O O O O O O O Hf Hf O O O O O O O O O Hf Hf O O O Hf Hf O O Hf O Hf O O O O Hf O Hf Hf O Hf Hf O O O O O Hf O Hf O O O O Pm O Pm O O O O O Lu O O Pm O O Lu O Pm Pm Pm", "tags": "00001100111011010101000000110000100001011011001110101111010001100100101011122122111212212221211121221111211112211212122221222111222112221212122111111111111111111111", "positions_angstrom": [[2.664, 7.051, 7.372], [5.564, 3.476, 7.844], [6.219, 0.589, 6.874], [2.446, 10.055, 8.784], [5.329, 4.149, 11.679], [5.74, 0.442, 10.32], [6.163, 3.412, 6.343], [1.375, 8.033, 5.34], [6.618, 10.208, 12.758], [7.322, 6.781, 10.251], [10.251, 7.222, 12.024], [8.824, 4.387, 7.161], [5.202, 5.812, 11.826], [8.24, 3.076, 11.326], [7.292, 1.156, 7.986], [1.092, 5.514, 10.542], [5.41, 6.345, 5.85], [3.962, 7.044, 9.764], [6.736, 7.254, 5.54], [0.197, 10.461, 10.138], [0.376, 8.959, 7.591], [8.032, 5.595, 7.841], [9.531, 3.603, 8.402], [0.558, 3.048, 8.424], [3.46, 4.846, 8.422], [6.916, 9.828, 6.139], [6.945, 3.769, 12.043], [7.585, 2.44, 10.013], [0.179, 8.973, 5.993], [4.008, 6.889, 5.156], [3.392, 2.081, 8.444], [5.607, 4.732, 5.526], [0.62, 4.086, 11.15], [7.649, 8.38, 6.331], [3.836, 6.4, 8.299], [9.908, 4.815, 6.021], [5.872, 1.86, 5.877], [9.449, 0.2, 11.183], [5.21, 6.528, 7.448], [1.273, 8.156, 10.05], [0.978, 1.501, 15.25], [7.77, 8.082, 7.942], [4.319, 7.14, 11.338], [9.709, 6.915, 9.344], [9.162, 8.438, 5.694], [3.307, 0.58, 7.821], [8.146, 6.824, 8.893], [8.19, 10.357, 10.211], [9.463, 4.128, 11.274], [0.934, 4.253, 5.915], [1.317, 3.784, 12.567], [4.21, 3.451, 8.708], [7.128, 0.947, 9.602], [3.946, 0.169, 12.324], [0.989, 9.422, 9.065], [5.337, 10.129, 11.733], [0.987, 2.714, 5.294], [4.814, 3.618, 10.224], [1.383, 4.032, 7.445], [1.86, 5.415, 5.282], [4.829, 0.07, 7.57], [1.012, 2.992, 9.98], [9.015, 1.684, 11.947], [2.594, 0.757, 6.366], [7.766, 3.491, 6.362], [1.329, 0.547, 16.59], [0.278, 0.039, 5.486], [2.464, 6.873, 5.752], [5.322, 8.463, 11.508], [0.528, 1.597, 7.675], [0.304, 6.928, 10.528], [1.073, 1.298, 6.145], [7.176, 4.511, 16.948], [8.571, 10.196, 16.479], [9.367, 5.204, 19.642], [2.503, 8.667, 23.424], [1.033, 8.67, 22.03], [4.232, 1.587, 15.173], [9.003, 8.678, 21.823], [2.505, 1.665, 23.423], [8.833, 8.42, 19.638], [3.491, 8.875, 17.786], [7.93, 6.612, 19.033], [1.357, 10.418, 23.844], [1.424, 0.608, 13.967], [2.504, 5.163, 23.421], [10.421, 3.416, 22.308], [10.25, 3.429, 20.212], [7.758, 5.168, 23.408], [3.802, 6.916, 23.793], [5.167, 6.917, 22.318], [4.524, 1.695, 19.611], [3.801, 10.416, 23.799], [9.515, 9.782, 12.517], [7.135, 2.001, 16.061], [2.78, 2.377, 19.192], [9.004, 1.667, 21.826], [5.29, 4.523, 14.935], [1.036, 5.166, 22.025], [5.165, 10.417, 22.32], [6.168, 5.226, 18.76], [2.741, 6.056, 15.401], [6.86, 1.444, 19.164], [5.732, 9.717, 16.164], [3.75, 8.671, 21.838], [4.689, 4.204, 17.784], [7.031, 9.146, 18.733], [5.095, 3.566, 20.209], [4.861, 1.186, 17.625], [6.279, 8.668, 22.024], [5.168, 3.416, 22.317], [8.886, 3.512, 16.521], [9.554, 0.026, 19.687], [6.281, 1.665, 22.031], [9.787, 4.854, 17.732], [10.422, 6.917, 22.306], [5.081, 8.395, 18.99], [9.054, 6.92, 23.776], [6.611, 10.415, 23.842], [7.756, 8.668, 23.409], [9.007, 5.169, 21.823], [3.874, 10.348, 16.248], [1.357, 3.417, 23.844], [9.052, 10.42, 23.786], [3.753, 1.664, 21.837], [2.057, 6.259, 18.191], [10.133, 0.079, 17.65], [5.156, 6.711, 20.064], [7.759, 1.666, 23.414], [10.419, 10.42, 22.311], [3.801, 3.413, 23.793], [6.823, 0.338, 17.468], [8.599, 2.109, 19.819], [6.281, 5.168, 22.023], [6.612, 3.421, 23.839], [1.36, 6.914, 23.839], [10.194, 6.975, 20.232], [9.052, 3.419, 23.779], [2.128, 7.442, 16.659], [3.753, 5.163, 21.837], [5.362, 3.139, 16.216], [1.035, 1.668, 22.028], [6.613, 6.919, 23.837], [3.07, 8.834, 15.19], [9.348, 1.976, 17.936], [7.834, 7.747, 12.22], [7.721, 3.984, 19.586], [5.186, 6.684, 15.215], [10.002, 8.579, 18.013], [9.701, 4.744, 15.151], [0.475, 7.611, 15.478], [4.386, 3.414, 12.707], [1.825, 2.881, 15.162], [1.227, 4.768, 14.496], [3.093, 7.37, 12.349], [9.887, 1.871, 15.316], [2.792, 4.581, 19.542], [5.606, 6.906, 17.54], [4.886, 10.226, 20.117], [3.189, 1.921, 13.325], [7.46, 7.277, 14.509], [1.53, 8.717, 13.319], [8.11, 0.56, 14.233], [8.913, 6.9, 16.281]]}, "structure_after_r2SCAN": {"cell_angstrom": [10.5, 10.5, 29.0], "elements": "O O Si O Si O Si O O O O Si O Si O O Si O O O O O O Si O O O O Si O O O Si Si Si O O Si O O Si O Si O O Si Si O O Si O Si Si O Si Si O O O O O O O O O O O Si O O Si Si O O Hf Hf O O O Hf Hf O O O O Hf Hf O Hf O Hf Hf O O O O O O O Hf Hf O O O O O O O O O Hf Hf O O O Hf Hf O O Hf O Hf O O O O Hf O Hf Hf O Hf Hf O O O O O Hf O Hf O O O O Pm O Pm O O O O O Lu O O Pm O O Lu O Pm Pm Pm", "tags": "00001100111011010101000000110000100001011011001110101111010001100100101011122122111212212221211121221111211112211212122221222111222112221212122111111111111111111111", "positions_angstrom": [[2.664, 7.051, 7.372], [5.564, 3.476, 7.844], [6.219, 0.589, 6.874], [2.446, 10.055, 8.784], [5.413, 4.127, 11.666], [5.718, 0.38, 10.154], [6.163, 3.412, 6.343], [1.375, 8.033, 5.34], [6.597, 10.164, 12.5], [7.315, 6.759, 10.227], [10.18, 7.184, 11.924], [8.824, 4.387, 7.161], [5.092, 5.74, 11.7], [8.315, 3.121, 11.238], [7.292, 1.156, 7.986], [1.118, 5.559, 10.394], [5.41, 6.345, 5.85], [3.886, 7.092, 9.726], [6.736, 7.254, 5.54], [0.217, 10.54, 10.069], [0.376, 8.959, 7.591], [8.032, 5.595, 7.841], [9.531, 3.603, 8.402], [0.558, 3.048, 8.424], [3.46, 4.846, 8.422], [6.916, 9.828, 6.139], [7.063, 3.9, 11.916], [7.577, 2.426, 9.999], [0.179, 8.973, 5.993], [4.008, 6.889, 5.156], [3.392, 2.081, 8.444], [5.607, 4.732, 5.526], [0.713, 4.131, 11.036], [7.649, 8.38, 6.331], [3.836, 6.4, 8.299], [9.908, 4.815, 6.021], [5.872, 1.86, 5.877], [9.477, 0.235, 11.107], [5.21, 6.528, 7.448], [1.225, 8.213, 10.078], [0.934, 1.528, 14.812], [7.77, 8.082, 7.942], [4.256, 7.096, 11.295], [9.71, 6.934, 9.249], [9.162, 8.438, 5.694], [3.307, 0.58, 7.821], [8.132, 6.821, 8.88], [8.209, 10.347, 10.167], [9.574, 4.124, 11.19], [0.934, 4.253, 5.915], [1.543, 3.86, 12.372], [4.21, 3.451, 8.708], [7.134, 0.931, 9.577], [3.893, 0.18, 12.063], [0.983, 9.45, 9.046], [5.281, 10.084, 11.554], [0.987, 2.714, 5.294], [4.75, 3.525, 10.271], [1.383, 4.032, 7.445], [1.86, 5.415, 5.282], [4.829, 0.07, 7.57], [1.087, 2.976, 9.938], [9.062, 1.708, 11.855], [2.594, 0.757, 6.366], [7.766, 3.491, 6.362], [1.3, 0.525, 16.116], [0.278, 0.039, 5.486], [2.464, 6.873, 5.752], [5.272, 8.407, 11.445], [0.528, 1.597, 7.675], [0.269, 6.936, 10.446], [1.073, 1.298, 6.145], [7.183, 4.552, 16.29], [8.412, 10.147, 15.952], [9.427, 5.103, 18.969], [2.48, 8.549, 22.775], [1.009, 8.552, 21.382], [4.015, 1.67, 14.78], [8.98, 8.56, 21.174], [2.482, 1.548, 22.774], [8.818, 8.32, 18.956], [3.364, 8.736, 17.314], [7.989, 6.526, 18.227], [1.334, 10.301, 23.196], [1.417, 0.642, 13.532], [2.481, 5.046, 22.772], [10.397, 3.299, 21.659], [10.19, 3.314, 19.579], [7.734, 5.051, 22.759], [3.779, 6.798, 23.145], [5.144, 6.8, 21.669], [4.44, 1.626, 19.051], [3.777, 10.299, 23.15], [9.514, 9.773, 12.407], [6.992, 2.035, 15.441], [2.734, 2.39, 18.63], [8.98, 1.55, 21.177], [5.319, 5.062, 14.476], [1.012, 5.048, 21.376], [5.141, 10.3, 21.672], [6.187, 5.194, 18.063], [2.765, 6.07, 15.281], [6.771, 1.409, 18.505], [5.508, 9.665, 15.495], [3.726, 8.554, 21.189], [4.696, 4.138, 17.122], [6.939, 9.074, 18.14], [5.088, 3.478, 19.571], [4.673, 0.868, 17.185], [6.256, 8.551, 21.376], [5.145, 3.299, 21.669], [8.819, 3.423, 15.929], [9.488, -0.096, 19.038], [6.258, 1.548, 21.382], [9.82, 4.74, 17.066], [10.399, 6.8, 21.658], [4.973, 8.328, 18.485], [9.031, 6.803, 23.127], [6.588, 10.298, 23.194], [7.733, 8.551, 22.761], [8.984, 5.052, 21.174], [3.657, 10.404, 15.735], [1.334, 3.3, 23.196], [9.029, 10.303, 23.138], [3.73, 1.547, 21.188], [1.799, 6.177, 17.888], [10.034, 0.037, 17.05], [5.12, 6.572, 19.445], [7.735, 1.549, 22.765], [10.396, 10.303, 21.662], [3.778, 3.295, 23.145], [6.624, 0.215, 16.9], [8.504, 2.055, 19.202], [6.258, 5.051, 21.375], [6.589, 3.303, 23.19], [1.336, 6.797, 23.19], [10.128, 6.903, 19.599], [9.028, 3.301, 23.13], [1.897, 7.404, 16.41], [3.73, 5.046, 21.189], [5.306, 3.414, 15.352], [1.012, 1.551, 21.38], [6.59, 6.802, 23.189], [2.802, 8.799, 14.818], [9.29, 1.92, 17.367], [7.819, 7.943, 12.048], [7.724, 3.944, 18.908], [4.951, 7.185, 14.8], [10.037, 8.485, 17.317], [9.527, 4.652, 14.537], [0.403, 7.226, 14.902], [4.773, 3.219, 12.817], [1.657, 2.959, 14.84], [1.165, 4.97, 14.272], [3.042, 7.324, 12.314], [9.823, 1.744, 14.852], [2.966, 4.551, 18.929], [5.573, 6.922, 16.981], [4.862, 10.142, 19.561], [3.077, 2.003, 12.878], [7.331, 7.401, 14.128], [1.348, 8.668, 13.074], [8.004, 0.598, 13.918], [8.74, 6.656, 15.715]]}, "notes_on_the_results": {"known_limit": "Where our DFT code holds a lanthanide's 4f shell in the core, it uses pslibrary's PAW files with an added f projector. That projector was set by agreement with VASP, so a repeat in VASP isn't wholly independent. "}, "run_times": ["melt and quench of 2 cells with the learned potential PET-MAD, 64 runs (164 atoms): 3,929 to 6,379 s each on 4 vCPUs (AMD EPYC).", "r²SCAN relaxation in our DFT code, 128 runs (164 atoms): 197 to 1,053 s each on 16 vCPUs (AMD EPYC, Intel Xeon).", "HSE06 single point in our DFT code, 4 runs (164 atoms): 778 to 956 s each on 16 vCPUs (AMD EPYC, Intel Xeon)."]}